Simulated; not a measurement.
{"property": "core-level binding energies and their shifts (XPS)", "surface": "bare Cu(111)", "species": "Co2(CO)8 (dicobalt octacarbonyl), adsorbed whole. 4 of its C are each bonded to 1 Cu of the surface; 2 of its Co are each bonded to 1 Cu of the surface. Within the adsorbate 2 Co–C bonds formed.", "structure_from": "r²SCAN+rVV10 in our DFT code relaxed it, after a search with a learned potential. It's the lowest structure found in which the adsorbate stays whole, but the search also met a lower product of a reaction. In that functional it lies at -1.67 eV from the clean slab and the free adsorbate.", "series": ["Core levels after adsorption of Co2(CO)8 on the metals, nitrides and oxides that meet in selective deposition, changing the surface"], "slab": "The slab was cut from the bulk crystal, with 4 atomic layers. The lowest 2 are held at the bulk's places. Here its cell has 64 Cu, 2 Co, 8 C and 8 O in all, on 0.88 nm², which makes 1.14 of the added species per nm².", "definition": "A binding energy is the energy that takes one electron out of that atom's core shell, with the other electrons relaxed and the nuclei held, as in the main line of an X-ray photoelectron spectrum (XPS). It counts from the Fermi level. For a shift from a gas, the clean face's work function is added. A shift is this line less the other, so that a positive one is a higher binding energy. Its initial-state part is the change in the depth of the shell's Kohn–Sham level without a hole, and its final-state part is the rest, which is negative where the hole is better screened. Satellites, multiplets and vibrations are left out.", "method": "Plane-wave PAW DFT in VASP 6.6.1, in r²SCAN, RPBE and PBEsol, all on that one structure, with a cutoff of 450 eV, real-space projectors, Gaussian smearing of 0.15 eV, a shifted 4×4 mesh, and the Coulomb kernel cut off across the vacuum. The PAW files are Cu, Co, C and O. Each energy is the difference of two self-consistent total energies, with and without the hole (ΔSCF). The hole is spherical and has no spin, and the rest of the core is frozen. The runs have no spin. The electron goes to the Fermi level. Our own classical correction, for a charge and its mirror image with the calculated dipole, takes out the repulsion of the hole's periodic images. Charges are Bader's, from critic2, and count the hole's own. They're only a rough guide to a shift, since a hole makes its atom's basin swell, and the border between two atoms of one element moves easily. So a species' gain of Bader electrons overstates what the hole draws from the slab, most of all where its atom is bonded to the surface. A bond here is a distance within about 0.4 Å of the sum of two covalent radii.", "scale": "The calculation gives only differences, so each functional is made to match one measured line of each element, which no shift depends on: Co 2p3/2 at 778.06 eV from the Fermi level in CoTe₂ (as given by Shelke et al., 2025); C 1s at 290.84 eV in CH4 gas (as given by Wang and Chong, 2025); O 1s at 539.9 eV in H2O gas (as given by Ozaki et al., 2016); Cu 2p3/2 at 932.7 eV from the Fermi level in copper (as given by the X-Ray Data Booklet).", "known_errors": "Our lab check was on faces of metals, clean and with atoms or small molecules. r²SCAN missed 19 measured shifts of the substrate's own top atoms by 0.07 eV on average, or 20% of their mean size (RPBE by 0.06 eV and PBEsol by 0.06 eV), and by 0.1 at most, and had the right sign in 15 of the 15 of 0.2 eV or more. It missed 34 binding energies by 0.20 eV on average, or 0.05% (RPBE by 0.26 eV and PBEsol by 0.27 eV), and by 0.7 at most. In a change of those from one species or surface to another it missed by 0.29 eV, or 23% of the changes' mean size. That met our own marks. It had no case like this one, with such a species on this sort of substrate, so these values' errors may be larger. A transition metal's own line in a compound is less sure: r²SCAN missed 6 measured shifts of Ti, Cr, Fe and Co between gases by 0.45 eV on average, or 18% (HSE06 by 0.30 eV). The scale of Co is set in a metallic crystal, and carries over to other materials less well. On such scales r²SCAN's binding energies of gases were off from measurements by -0.1 to +0.1 eV for Sn, -1.2 to -0.3 eV for Ti, -1.1 to -0.3 eV for Cr, +0.3 to +0.4 eV for Fe and +0.2 to +0.9 eV for Co (at most 0.3%), and no other element was tested. A distance between such a line and another element's has that error too, and shifts between like compounds should be surer. On the molecules by which we chose the PAW files, r²SCAN's shifts differed on average from those of all-electron PySCF, whose whole core relaxes, by 0.04 eV for Co (5%; 2 molecules; 0.17 eV in the final-state part alone), 0.05 eV for C (1%; 10 molecules; 0.03 eV in the final-state part alone), 0.03 eV for O (2%; 8 molecules; 0.05 eV in the final-state part alone) and 0.09 eV for Cu (16%; 3 molecules; 0.10 eV in the final-state part alone). In tests on Al, Cu or Ru, a line moved by 0.02 eV on average and 0.07 at most with the holes twice as far apart, at the same coverage (6 holes, in PBEsol); by 0.01 eV on average and 0.02 at most with a finer k-mesh (6 holes, in PBEsol); by 0.04 eV on average and 0.14 at most with a cutoff of 600 eV and exact projectors (6 holes, in r²SCAN). At the top of a tall species the holes' distance moved one by 0.11 eV. No thicker slab of a metal was tested. No shift of a surface species from a free molecule was checked against measurements, and such a one also has the error of the face's vacuum level. The lines are for this coverage, and include the field of the species in the other cells. In three PBEsol tests outside metals, a quarter of the coverage moved a line by 0.14 to 0.37 eV, or 14 to 27% of the species' change to the vacuum level. A line also depends on its structure: bonds 0.02 Å shorter moved one molecule's Hf 4f by 0.22 eV.", "substrate": {"about": "Its own lines are of a hole in a supercell of 64 atoms of the bulk crystal, at the slab's calculated lattice. The scales' crystals have lattices of their own, so even a pure metal's line can differ a little from the one that sets its scale.", "binding_energy_eV": {"Cu 2p3/2": {"r²SCAN": 932.8, "RPBE": 932.81, "PBEsol": 932.81}}, "clean_face's_work_function_eV": {"r²SCAN": 4.85, "RPBE": 4.61, "PBEsol": 4.92}, "work_function_with_the_species_in_r²SCAN_eV": 5.22}, "lines": [{"line": "Co 2p3/2", "atom": "Co1", "which_is": "Co in Co2(CO)8, bonded to 5 C, and to Cu of the surface", "atoms_like_it_with_itself": 2, "bond_lengths_ang": {"C": [1.76, 1.93, 1.94, 1.96, 1.98], "surface Cu": [2.65]}, "height_over_the_clean_face's_outermost_heavy_atom_ang": 2.3, "binding_energy_eV": {"r²SCAN": 779.55, "RPBE": 779.61, "PBEsol": 779.63}, "shifts": [{"from": "free Co2(CO)8's Co bonded to 5 C and Co", "eV": {"r²SCAN": -2.89, "RPBE": -2.91, "PBEsol": -2.71}, "initial-state_part_in_r²SCAN_eV": -0.53, "final-state_part_in_r²SCAN_eV": -2.36}], "in_r²SCAN": {"bader_charge_without_and_with_the_hole_e": [0.55, 0.42], "species'_gain_of_bader_electrons_with_the_hole": 0.97, "correction_for_the_hole's_images_already_included_eV": 0.0}}, {"line": "C 1s", "atom": "C2", "which_is": "C in Co2(CO)8, bonded to O and Co, and to Cu of the surface", "atoms_like_it_with_itself": 4, "bond_lengths_ang": {"O": [1.17], "Co": [1.95], "surface Cu": [1.99]}, "height_over_the_clean_face's_outermost_heavy_atom_ang": 2.0, "binding_energy_eV": {"r²SCAN": 285.82, "RPBE": 285.72, "PBEsol": 285.96}, "shifts": [{"from": "free Co2(CO)8's C bonded to O and Co (the mean of 6 such atoms, at 293.79 eV in r²SCAN, which lie from 293.64 to 293.86)", "eV": {"r²SCAN": -3.12, "RPBE": -3.09, "PBEsol": -2.88}, "initial-state_part_in_r²SCAN_eV": -0.09, "final-state_part_in_r²SCAN_eV": -3.03}], "in_r²SCAN": {"bader_charge_without_and_with_the_hole_e": [0.83, 0.13], "species'_gain_of_bader_electrons_with_the_hole": 1.06, "correction_for_the_hole's_images_already_included_eV": 0.0}}, {"line": "O 1s", "atom": "O3", "which_is": "O in Co2(CO)8, bonded to C", "atoms_like_it_with_itself": 6, "bond_lengths_ang": {"C": [1.17]}, "height_over_the_clean_face's_outermost_heavy_atom_ang": 2.6, "binding_energy_eV": {"r²SCAN": 531.58, "RPBE": 531.53, "PBEsol": 531.64}, "shifts": [{"from": "free Co2(CO)8's O bonded to C (the weighted mean of 7 such atoms, at 539.66 eV in r²SCAN, which lie from 538.80 to 540.16)", "eV": {"r²SCAN": -3.23, "RPBE": -3.29, "PBEsol": -3.11}, "initial-state_part_in_r²SCAN_eV": -0.4, "final-state_part_in_r²SCAN_eV": -2.83}], "in_r²SCAN": {"bader_charge_without_and_with_the_hole_e": [-1.13, -0.75], "species'_gain_of_bader_electrons_with_the_hole": 0.96, "range_of_the_like_atoms'_initial-state_shifts_from_this_one_eV": [-0.11, 0.06], "correction_for_the_hole's_images_already_included_eV": 0.0}}, {"line": "O 1s", "atom": "O4", "which_is": "O in Co2(CO)8, bonded to C", "atoms_like_it_with_itself": 2, "bond_lengths_ang": {"C": [1.14]}, "height_over_the_clean_face's_outermost_heavy_atom_ang": 5.1, "doubt": "The hole draws much of an electron from the slab, although it lies over 4 Å above the surface. That state may be weak in a spectrum, whose main line would then lie higher.", "binding_energy_eV": {"r²SCAN": 533.37, "RPBE": 533.28, "PBEsol": 533.36}, "shifts": [{"from": "free Co2(CO)8's O bonded to C (the mean of 6 such atoms, at 540.09 eV in r²SCAN, which lie from 539.95 to 540.16)", "eV": {"r²SCAN": -1.87, "RPBE": -1.95, "PBEsol": -1.79}, "initial-state_part_in_r²SCAN_eV": 0.02, "final-state_part_in_r²SCAN_eV": -1.89}], "in_r²SCAN": {"bader_charge_without_and_with_the_hole_e": [-1.11, -0.7], "species'_gain_of_bader_electrons_with_the_hole": 0.95, "correction_for_the_hole's_images_already_included_eV": -0.05}}, {"line": "C 1s", "atom": "C5", "which_is": "C in Co2(CO)8, bonded to O and 2 Co", "atoms_like_it_with_itself": 2, "bond_lengths_ang": {"O": [1.17], "Co": [1.93, 1.98]}, "height_over_the_clean_face's_outermost_heavy_atom_ang": 2.6, "binding_energy_eV": {"r²SCAN": 285.91, "RPBE": 285.81, "PBEsol": 286.04}, "shifts": [{"from": "free Co2(CO)8's C bonded to O and 2 Co", "eV": {"r²SCAN": -2.53, "RPBE": -2.6, "PBEsol": -2.43}, "initial-state_part_in_r²SCAN_eV": -0.04, "final-state_part_in_r²SCAN_eV": -2.49}], "in_r²SCAN": {"bader_charge_without_and_with_the_hole_e": [0.82, 0.14], "species'_gain_of_bader_electrons_with_the_hole": 0.96, "correction_for_the_hole's_images_already_included_eV": 0.0}}, {"line": "C 1s", "atom": "C6", "which_is": "C in Co2(CO)8, bonded to O and Co", "atoms_like_it_with_itself": 2, "bond_lengths_ang": {"O": [1.14], "Co": [1.76]}, "height_over_the_clean_face's_outermost_heavy_atom_ang": 4.0, "doubt": "The hole draws much of an electron from the slab, although it lies over 4 Å above the surface. That state may be weak in a spectrum, whose main line would then lie higher.", "binding_energy_eV": {"r²SCAN": 286.67, "RPBE": 286.45, "PBEsol": 286.67}, "shifts": [{"from": "free Co2(CO)8's C bonded to O and Co (the mean of 6 such atoms, at 293.79 eV in r²SCAN, which lie from 293.64 to 293.86)", "eV": {"r²SCAN": -2.26, "RPBE": -2.35, "PBEsol": -2.18}, "initial-state_part_in_r²SCAN_eV": -0.03, "final-state_part_in_r²SCAN_eV": -2.23}], "in_r²SCAN": {"bader_charge_without_and_with_the_hole_e": [1.07, 0.39], "species'_gain_of_bader_electrons_with_the_hole": 0.98, "correction_for_the_hole's_images_already_included_eV": -0.01}}, {"line": "Cu 2p3/2", "atom": "Cu7", "which_is": "surface Cu bonded to 9 Cu, and to 2 Co of the species", "atoms_like_it_with_itself": 1, "bond_lengths_ang": {"Cu": "2.48 to 2.56", "species Co": [2.65, 2.65]}, "height_over_the_clean_face's_outermost_heavy_atom_ang": 0.0, "binding_energy_eV": {"r²SCAN": 932.75, "RPBE": 932.74, "PBEsol": 932.74}, "shifts": [{"from": "the substrate's own line", "eV": {"r²SCAN": -0.05, "RPBE": -0.07, "PBEsol": -0.07}, "initial-state_part_in_r²SCAN_eV": -0.15, "final-state_part_in_r²SCAN_eV": 0.1}], "in_r²SCAN": {"bader_charge_without_and_with_the_hole_e": [-0.06, 0.46], "correction_for_the_hole's_images_already_included_eV": 0.0}}, {"line": "Cu 2p3/2", "atom": "Cu8", "which_is": "surface Cu bonded to 9 Cu, and to C of the species", "atoms_like_it_with_itself": 4, "bond_lengths_ang": {"Cu": "2.50 to 2.61", "species C": [1.98]}, "height_over_the_clean_face's_outermost_heavy_atom_ang": 0.2, "binding_energy_eV": {"r²SCAN": 933.16, "RPBE": 933.15, "PBEsol": 933.17}, "shifts": [{"from": "the substrate's own line", "eV": {"r²SCAN": 0.36, "RPBE": 0.34, "PBEsol": 0.35}, "initial-state_part_in_r²SCAN_eV": 0.57, "final-state_part_in_r²SCAN_eV": -0.21}], "in_r²SCAN": {"bader_charge_without_and_with_the_hole_e": [0.1, 0.57], "range_of_the_like_atoms'_initial-state_shifts_from_this_one_eV": [-0.03, 0.06], "correction_for_the_hole's_images_already_included_eV": 0.0}}], "agreement_of_the_functionals": {"shifts_whose_sign_they_agree_on": 7, "shifts_whose_sign_they_disagree_on": 0, "other_shifts_within_0.1_eV_of_zero_in_one_or_more": 1, "their_mean_span": "0.15 eV, or 7% of the shifts' mean size"}, "clean_face's_top_atoms'_binding_energies_in_r²SCAN_eV": ["Cu bonded to 9 Cu, 0.0 Å deep: 932.48", "Cu bonded to 12 Cu, 2.0 Å deep: 932.77"], "structure": {"about": "In Å, with z along the outward normal. The atoms with lines are numbered, and the rest of the species and the slab's nearest atoms follow.", "cell_ang": [[10.07, 0.0, 0.0], [-5.035, 8.721, 0.0], [0.0, 0.0, 22.0]], "atoms": ["Co1 0.00 0.00 0.00", "C2 -3.27 -2.79 -0.29", "O3 1.47 2.46 0.33", "O4 0.61 0.25 2.82", "C5 -0.72 -1.83 0.28", "C6 0.36 0.15 1.72", "Cu7 -1.24 -0.53 -2.29", "Cu8 0.06 1.66 -2.15", "Co -2.46 -1.04 0.00", "O -3.92 -3.51 0.36", "C -2.82 -1.16 1.72", "O -3.08 -1.25 2.83", "C -4.17 -0.17 -0.30", "O -5.01 0.32 0.35", "C -1.74 0.79 0.27", "O -2.19 1.81 0.61", "C 0.82 1.75 -0.32", "O -0.27 -2.85 0.63", "C 1.70 -0.87 -0.29", "O 2.54 -1.36 0.35", "Cu 1.32 -0.59 -2.21", "Cu -3.79 -0.47 -2.21", "Cu -2.53 -2.71 -2.14", "Cu -2.47 0.19 -4.32", "Cu 0.05 0.19 -4.29", "Cu -1.24 -1.98 -4.31", "Cu 1.28 3.84 -2.36", "Cu 2.57 1.67 -2.36", "Cu -1.24 3.83 -2.33", "Cu 0.02 -2.74 -2.34", "Cu -2.49 1.69 -2.34", "Cu -1.18 2.35 -4.31", "Cu 1.29 2.36 -4.34", "Cu -0.01 6.00 -2.35", "Cu 0.02 -7.02 -2.35", "Cu -2.49 5.98 -2.35", "Cu 3.80 -0.53 -2.37", "Cu 1.32 6.75 -4.30", "Cu -3.75 6.74 -4.34", "Cu -1.23 -4.88 -2.33"]}, "run_times": ["the ground state of a slab in VASP, in PBEsol and then RPBE and then r²SCAN (82 atoms): 2,586 s on 16 vCPUs (AMD EPYC).", "a core hole of a slab in VASP, in PBEsol and then RPBE and then r²SCAN, 8 runs (82 atoms): 1,677 to 4,051 s each on 16 vCPUs (AMD EPYC, Intel Xeon)."]}